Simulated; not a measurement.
{"formula": "Na3Co5O10", "space_group": "Cm", "property": "magnetic ground state among collinear orders", "method": {"name": "r²SCAN+U (U = 2.3 eV on Co)", "program": "dft", "known_error": "On oxides and halides with a U in our tests, it told rightly whether a magnet has a net moment or is an antiferromagnet in 158 of 184, missed measured ordered moments by 0.3 μB on average, and gave an order to 10 of 11 that really have none. Its competing phases and elements may have used any of our builds. Put on one zero, their energies agreed within 0.13 meV per atom in nine of ten, but about one magnetic run in fifty ended in another state."}, "notes": ["The moments are spins alone, and a site's is that within a sphere whose radius is about 0.4 of its atom's shortest bond.", "A label such as Co3 counts that element's sites, in the structure's order.", "In our tests on oxides, the gap in r²SCAN with a U missed measured ones by 0.5 eV on average, and was about as often too wide as too narrow."], "caution": "Some of these results are doubtful; see the notes after them.", "structure": {"cell": {"a": 4.861, "b": 14.138, "c": 5.689, "beta": 106.82}, "sites": [["Na", "2a", 0, 0, 0], ["Na", "4b", 0.0148, 0.1997, 1.0006], ["Co", "2a", 0.8468, 0, 0.4894], ["Co", "4b", 0.3467, 0.3, 0.4918], ["Co", "4b", 0.3508, 0.1003, 0.5024], ["O", "2a", 0.2404, 0, 0.6729], ["O", "2a", 0.4477, 0, 0.323], ["O", "4b", 0.2426, 0.2007, 0.6765], ["O", "4b", 0.2442, 0.4001, 0.6744], ["O", "4b", 0.4487, 0.1985, 0.3138], ["O", "4b", 0.4629, 0.3994, 0.3143]], "relaxed_in": "r²SCAN+U (U = 2.3 eV on Co)", "starting_structure": "a calculated one from the Materials Project"}, "values": {"magnetic_order": "antiferromagnetic", "kind_of_order_is_decided_in_this_method": true, "net_moment_μB_per_formula_unit": 0.0, "site_moments_μB": {"Co3": [1.07, -1.07]}, "list_of_orders": [{"order": "the ground state's order (spins opposed in all of the Co3–Co3 pairs at 2.84 Å, all at 4.86 Å, half at 4.88 Å and all at 5.69 Å)", "energy_meV_per_magnetic_atom": -4.5}, {"order": "spins opposed in all of the Co3–Co3 pairs at 2.84 Å, all at 4.86 Å, half at 4.88 Å and none at 5.69 Å", "energy_meV_per_magnetic_atom": -4.3}, {"order": "spins opposed in all of the Co3–Co3 pairs at 2.84 Å, none at 4.86 Å, all at 4.88 Å and all at 5.69 Å", "energy_meV_per_magnetic_atom": -0.3}, {"order": "spins opposed in all of the Co3–Co3 pairs at 2.84 Å, none at 4.86 Å, all at 4.88 Å and none at 5.69 Å", "energy_meV_per_magnetic_atom": 0}]}, "ground_state": {"method": "r²SCAN+U", "program": "dft", "energy_above_hull_meV_per_atom": 18}, "notes_on_the_results": {"notes": ["By their coarse meshes of k-points, the list's energies can be several meV off.", "Another structure of this formula, one built by analogy with a form of Na₃Ni₅O₁₀, in space group P-1, lies 9 meV per atom below the crystal.", "Spins are opposed in all of the Co3–Co3 pairs at 2.84 Å.", "This is the lowest state found from 18 collinear starts. The list's distances and energies, per magnetic atom, are from rougher runs with fewer k-points, on the structure relaxed from parallel spins. With the two compared states relaxed and with the full k-points, this state lies 4.5 meV per magnetic atom below the state that parallel spins led to. Some spins of a parallel start turned over by themselves, so there is no relaxed parallel state to compare with. The list leaves out further states, from +1.4 up. The atoms that count as magnetic here are 2/5 of the Co.", "The electrons with a U may settle in several states, and this is the lowest that a search found in this cell. A run that starts from free atoms' orbitals, with high parallel spins, ends instead in a metal with moments of 2.9 μB. That lies 311 meV per atom above the lowest state that a search of the orbitals finds, with both on a starting guess that a learned potential had relaxed and DFT hadn't."]}}